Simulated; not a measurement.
{"formula": "NiSO4", "space_group": "Cmcm", "property": "relaxed structure and ground state", "method": {"name": "r²SCANh", "program": "dft", "in_general": "The crystal is relaxed with density functional theory in a plane-wave PAW code, using r²SCANh, a hybrid of r²SCAN with a tenth of exact exchange, with spin. DFT starts from a learned potential's guess (PET-MAD or PET-OMat) where that lies near the starting structure, and from the starting structure too where the guess goes far. A few collinear magnetic orders are tried wherever a moment survives, and the relaxation keeps the starting symmetry unless such an order lowers it. All this is at 0 K, for perfectly ordered crystals, without zero-point energy, spin–orbit coupling, a Hubbard U or long-range dispersion forces. Here r²SCAN relaxes each crystal first and searches its magnetic orders. r²SCANh then relaxes it again on a coarser k-mesh, and its energy is corrected to the usual mesh by the change that r²SCAN shows between the two. That leaves an error of about 2 meV per atom in an insulator, and up to 20 in a metal. Where both functionals give a crystal no moments and a gap of over 0.15 eV, and r²SCAN shows that the coarser mesh displaces its structure, that is corrected in the same way.", "caveats": ["Elemental Ni's magnetic order and energy are in doubt, since its d orbitals have several states. In our tests in HSE06, a ferromagnet of lower symmetry lay 0.05 eV per atom below the cubic one that was compared."]}, "notes": ["Elemental Ni's magnetic order and energy are in doubt, since its d orbitals have several states. In our tests in HSE06, a ferromagnet of lower symmetry lay 0.05 eV per atom below the cubic one that was compared."], "values": {"volume_Å3_per_atom": 10.59, "density_g_per_cm3": 4.05, "formation_energy_eV_per_atom": -1.544, "band_gap_eV": 4.42, "least_direct_gap_eV": 4.67, "magnetic_order": "antiferromagnetic", "net_spin_moment_μB_per_formula_unit": 0.0, "largest_atomic_spin_moment_μB": 1.73}, "structure": {"cell": {"a": 5.151, "b": 7.836, "c": 6.295}, "sites": [["Ni", "4a", 0, 0, 0], ["S", "4c", 0, 0.3514, 0.25], ["O", "8f", 0, 0.2509, 0.0566], ["O", "8g", 0.2353, 0.4643, 0.25]], "relaxed_in": "r²SCANh", "starting_structure": "a measured one from the Crystallography Open Database", "before_relaxation": {"space_group": "Cmcm", "cell": {"a": 5.155, "b": 7.842, "c": 6.338}, "sites": [["Ni", "4a", 0, 0, 0], ["S", "4c", 0, 0.36, 0.25], ["O", "8f", 0, 0.25, 0.05], ["O", "8g", 0.25, 0.48, 0.25]]}}, "measured": ["Measured at an unlisted temperature: a = 5.155 Å, b = 7.842 Å and c = 6.338 Å (Dimaras, Acta Crystallographica 10, 313, 1957; COD 2310561). The relaxed volume is 0.8% smaller. In the measured cell, the relaxed fractional coordinates put every atom within 0.15 Å of its measured place. One S atom's 4 nearest O in the measured crystal lie at a mean of 1.56 Å, and in the relaxed one the same atoms lie at a mean of 1.48 Å. Either the calculation or the measurement may be at fault, since published coordinates are often much less sure than the cell."], "notes_on_the_results": {"notes": ["Relaxed NiSO₄: space group Cmcm, 12 atoms in the primitive cell, 10.59 Å³ per atom, 4.05 g/cm³", "Neighbours: Ni has 6 O (2 at 2.00 and 4 at 2.10 Å) [NiO₆ octahedron, angles 81 to 99°]. S has 4 O (2 at 1.45 and 2 at 1.50 Å). O1 has 1 S at 1.45 Å and 1 Ni at 2.00 Å (S–O–Ni 133°). O2 has 1 S at 1.50 Å and 2 Ni at 2.10 Å. The shortest Ni–Ni distance is 3.15 Å.", "DFT ends in this structure both from the starting structure and from a learned potential's guess. Those two relaxations were in r²SCAN, from whose result r²SCANh went on.", "Formation energy: −1.544 eV per atom, from ferromagnetic fcc Ni (space group Fm-3m), orthorhombic S₈ (space group Fddd) and O₂ molecules.", "Magnetism: antiferromagnetic, with no net moment. Spins are parallel out to 3.15 Å, and opposed in all of the Ni–Ni pairs at 4.69 Å and in none at 5.15 Å. The spins form alternating (010) layers, 3.9 Å apart. The moments within atomic spheres, whose radii are about 0.4 of each atom's shortest bond and so grow with it, are Ni ±1.73, O2 ±0.05 μB. r²SCAN searched the magnetic orders from ten collinear starts, and its best with opposed spins was then relaxed in r²SCANh, as were parallel spins. In r²SCANh it lies 10.5 meV per Ni below them. In r²SCAN itself, the best order with opposed spins lies 16.4 meV per Ni below parallel spins.", "r²SCAN had relaxed the crystal to 10.63 Å³ per atom.", "Band gap (r²SCANh): 4.42 eV, indirect. The least direct gap is 4.67 eV. That is in the zone of the magnetic cell, which is twice as large as the crystal's primitive cell and folds its bands. On this structure r²SCAN's gap is 2.69 eV, and its least direct gap is 2.85 eV."]}, "run_times": {"this_calculation": ["r²SCAN single point, 19 runs: from 4 s (24 atoms, 24 k-points, spin-polarised, light settings) to 65 s (24 atoms, 144 k-points, spin-polarised) on 4 vCPUs, summing to 4.5 min.", "r²SCAN single point (24 atoms, 144 k-points, spin-polarised): 8 s on 16 vCPUs (AMD EPYC).", "r²SCAN relaxation, 2 runs (12 atoms, spin-polarised): 11 s (48 k-points, 5 steps) and 17 s (72 k-points, 7 steps) on 4 vCPUs (Intel Xeon 6975P-C).", "r²SCANh single point, 2 runs (spin-polarised): 22 s (12 atoms, 48 k-points) and 36 s (24 atoms, 24 k-points) on 16 vCPUs (AMD EPYC).", "PBEsol+U single point, 2 runs (spin-polarised): 5 s (12 atoms, 3×3×3 k-mesh) and 6 s (24 atoms, 12 k-points) on 4 vCPUs (Intel Xeon).", "r²SCANh single point, 2 runs (spin-polarised): 37 s (12 atoms, 48 k-points) and 93 s (24 atoms, 24 k-points) on 16 vCPUs (AMD EPYC).", "r²SCANh relaxation, 2 runs (spin-polarised): 32 s (12 atoms, 48 k-points, 5 steps) and 81 s (24 atoms, 24 k-points, 6 steps) on 16 vCPUs (AMD EPYC).", "r²SCAN single point with band energies, 2 runs (24 atoms, 144 k-points, spin-polarised): 9 s (bands at 28 k-points) and 52 s (bands at 73 k-points) on 16 vCPUs.", "r²SCANh single point with band energies (24 atoms, 36 k-points, bands at 4 k-points, spin-polarised): 50 s on 16 vCPUs (AMD EPYC).", "Together these used 2.2 vCPU-hours."]}}